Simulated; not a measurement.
{"formula": "AgVO3", "space_group": "C2/m", "property": "spin–orbit splittings at the band edges", "method": {"name": "r²SCAN with spin–orbit coupling", "program": "dft", "known_error": "In our tests on 11 semiconductors with no atom heavier than tellurium, r²SCAN's split-off energies were typically 5% under the measured ones (in Carrier and Wei, arXiv:cond-mat/0403409), while its gaps are usually too narrow, and its spin splittings have had only one test against measurement (Sakano et al., arXiv:1205.3005)."}, "notes": ["The bands, and so the gap, were made self-consistent with spin–orbit coupling, with no atom moved.", "The crystal has an inversion, which with time reversal keeps every level twofold, so no band's spins are split.", "Coordinates of k are in the reciprocal axes of the conventional cell.", "The remaining notes are on the crystal's structure and ground state.", "r²SCAN puts Cu's and Ag's filled d levels too high, so such a compound's gap is typically 0.8 to 1.5 eV too narrow, and can close."], "structure": {"cell": {"a": 12.654, "b": 6.539, "c": 6.305, "beta": 94.39}, "sites": [["Ag", "8j", 0.1044, 0.2495, 0.1179], ["V", "4i", 0.1194, 0, 0.5847], ["V", "4i", 0.3452, 0, 0.3496], ["O", "4i", 0.0073, 0, 0.7161], ["O", "4i", 0.2095, 0, 0.3023], ["O", "4i", 0.2159, 0, 0.7692], ["O", "4i", 0.4033, 0, 0.1176], ["O", "8j", 0.1167, 0.2829, 0.5087]], "relaxed_in": "r²SCAN", "starting_structure": "a calculated one from the Open Quantum Materials Database"}, "values": {"r²SCAN_gap_without_the_coupling_eV": 2.16, "r²SCAN_gap_with_the_coupling_eV": 2.13, "valence_top_at": "zone-boundary point k = (1, 0, −0.5)", "conduction_bottom_at": "zone-boundary point k = (1, 0, 0)", "valence_spin_splitting_meV": 0, "valence_spin_splitting_coefficient_α_eV_Å": 0, "conduction_spin_splitting_meV": 0, "conduction_spin_splitting_coefficient_α_eV_Å": 0}, "ground_state": {"method": "r²SCAN", "program": "dft", "energy_above_hull_meV_per_atom": 19, "magnetic_order": "none"}, "notes_on_the_results": {"notes": ["Without the coupling, neither edge is a threefold level that lies clear of the other bands, so no split-off energy is given.", "The remaining notes are on the crystal's structure and ground state.", "The crystal lies 19 meV per atom above another structure of this formula, one from the Materials Project in space group Cm."]}, "run_times": {"this_property": ["r²SCAN+SOC single point with band energies (20 atoms, 48 k-points, with a search for the band edges over many further k-points): 34 s on 16 vCPUs (Intel Xeon)."]}}